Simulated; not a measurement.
{"formula": "La2Ir4AsP3", "space_group": "P-4m2", "property": "electric field gradients and quadrupole couplings", "method": {"name": "r²SCAN", "program": "dft", "known_error": "These runs use's own PAW data, which differ from the ground state's."}, "notes": ["The gradients are for atoms at rest. Vzz is the tensor's principal value of largest size. A coupling is the size of eQVzz/h, for the isotope's tabulated quadrupole moment Q (Stone, IAEA, INDC(NDS)-0833, 2021). A site's number counts its element's sites in the structure's order.", "Spin–orbit coupling is left out, which can move the gradients at and beside Ir. In our tests it moved some heavy elements' by next to nothing, and Bi's in Bi₂Se₃ by over half."], "caution": "Some of these results are doubtful; see the notes after them.", "structure": {"cell": {"a": 4.223, "c": 9.75}, "sites": [["La", "2g", 0, 0.5, 0.254], ["Ir", "1a", 0, 0, 0], ["Ir", "1b", 0.5, 0.5, 0], ["Ir", "2g", 0, 0.5, 0.6187], ["As", "1c", 0.5, 0.5, 0.5], ["P", "1d", 0, 0, 0.5], ["P", "2g", 0, 0.5, 0.8628]], "relaxed_in": "r²SCAN", "starting_structure": "a calculated one from the Alexandria database"}, "values": {"sites": {"La": {"Vzz_1e21_V_per_m2": 1.36, "asymmetry": 0.0, "isotope": "139La", "quadrupole_coupling_size_MHz": 6.76, "highest_NQR_line_MHz": 1.45}, "Ir1": {"Vzz_1e21_V_per_m2": -22.6, "asymmetry": 0.0, "Vzz_axis": "along c", "isotope": "191Ir", "quadrupole_coupling_size_MHz": 446, "highest_NQR_line_MHz": 223}, "Ir2": {"Vzz_1e21_V_per_m2": -22.9, "asymmetry": 0.0, "Vzz_axis": "along c", "isotope": "191Ir", "quadrupole_coupling_size_MHz": 452, "highest_NQR_line_MHz": 226}, "Ir3": {"Vzz_1e21_V_per_m2": -5.85, "asymmetry": 0.31, "Vzz_axis": "along c (towards a neighbouring P)", "isotope": "191Ir", "quadrupole_coupling_size_MHz": 115, "highest_NQR_line_MHz": 58.6}, "As": {"Vzz_1e21_V_per_m2": -6.66, "asymmetry": 0.0, "isotope": "75As", "quadrupole_coupling_size_MHz": 50.1, "highest_NQR_line_MHz": 25.0}, "P1": {"Vzz_1e21_V_per_m2": -2.41, "asymmetry": 0.0}, "P2": {"Vzz_1e21_V_per_m2": -0.94, "asymmetry": 0.07}}}, "ground_state": {"method": "r²SCAN", "program": "dft", "energy_above_hull_meV_per_atom": 62, "magnetic_order": "none"}, "notes_on_the_results": {"notes": ["By Löwdin's projections in the DFT code, Ir1's d orbitals hold 8.02 electrons, and dxy + dx²−y² − (dxz + dyz)/2 − dz² is −0.20, with z along the axis of Vzz; Ir2's d orbitals hold 8.02 electrons, and dxy + dx²−y² − (dxz + dyz)/2 − dz² is −0.20, with z along the axis of Vzz; Ir3's d orbitals hold 8.04 electrons, and dxy + dx²−y² − (dxz + dyz)/2 − dz² is −0.11, with z along the axis of Vzz. These counts move charge from anions to cations, so they compare only between sites with like neighbours, and to about 0.03 electron. A positive imbalance makes Vzz more positive, but uneven p orbitals, which aren't counted, often outweigh it.", "The gradient at Ir1, Ir2 and Ir3 is less sure than the known error says.", "At La, As, P1 and P2, a coarser mesh of k-points may change the gradient by up to a quarter, or by 0.04 × 10²¹ V/m² where it is small."]}, "run_times": {"this_property": ["r²SCAN single point with electric field gradients (10 atoms, 2,352 k-points): 3.7 min on 4 vCPUs (Intel Xeon).", "r²SCAN single point with electric field gradients on a coarser k-mesh as a check (10 atoms, 1,152 k-points): 1.7 min on 4 vCPUs (Intel Xeon).", "r²SCAN single point (10 atoms, 576 k-points): 45 s on 4 vCPUs (AMD EPYC).", "Together these used 24 vCPU-minutes."]}}